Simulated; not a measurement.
{"formula": "AuBrF6", "space_group": "P2_1", "property": "spontaneous polarisation and its reversal", "method": {"name": "r²SCAN+rVV10, by the Berry phase along a path from a relaxed non-polar structure, at 0 K", "program": "The DFT code, with our own scripts for that structure, the path, the branch and the barrier", "known_error": "In our tests on 22 ferroelectric phases, the polarisation at 0 K was typically 28% from the one measured at finite temperature and usually too high, by half or more in all five with barriers under 5 meV per atom. At worst it was 6.6 times the measured one in SrBi₂Ta₂O₉ and 3.5 times in Sn₂P₂S₆, or 1.9 and 2.3 times other published values, which we took up only after seeing those misses. No measurement tests the barrier or the field."}, "notes": ["The polarisation is the change from the reference, a non-polar structure halfway to the reversed crystal, on the one branch that the Berry phase follows over 7 points of a path from there to the crystal, which are interpolated and not relaxed. It is the charge that this route carries, and one that moves other atoms, or turns whole molecules, can give another size or the opposite sign.", "The reference was relaxed with its symmetry held, and is given with its own axes, origin and order of sites.", "The reference is the top of the path. Another route could be easier.", "Of six far references that were found, DFT was given only the two that a learned potential, PET-OMat, chose after relaxing each itself. No value here is the potential's.", "References were sought only in the crystal's primitive cell. An antipolar order that needs a larger cell wasn't tried, and could lie far lower, even below the crystal.", "The values leave out spin–orbit coupling.", "The remaining notes are on the crystal's structure and ground state.", "In our tests on compounds of Rh, Ir, Pd, Pt or Au with oxygen or a halogen, the gap in r²SCAN+rVV10 was typically 30 to 50% narrower than HSE06's, which may itself be too wide."], "caution": "Some of these results are doubtful; see the notes after them.", "values": {"spontaneous_polarisation_μC_per_cm2": 1.4, "switching_barrier_upper_bound_meV_per_atom": 7.1, "polar_well_depth_upper_bound_meV_per_atom": 7.1, "ideal_switching_field_upper_bound_MV_per_cm": null, "its_components_along_the_axes_μC_per_cm2": {"b": 1.4}, "quanta_between_branches_μC_per_cm2": {"b": 37.3}, "shifts_along_the_polarisation_Å": {"Au": 0.12, "Br": 0.04, "F1": 0.42, "F2": -0.24, "F3": -0.08, "F4": 0.38, "F5": -0.31, "F6": -0.17}, "reference_band_gap_eV": 2.39, "reference_energy_above_the_crystal_meV_per_atom": 7.1, "reference_structure": {"space_group": "P2_1/m", "cell": {"a": 5.132, "b": 5.713, "c": 8.579, "beta": 97.02}, "sites": [["Au", "2e", 0.2465, 0.25, 0.4069], ["Br", "2e", 0.0414, 0.25, 0.8316], ["F", "4f", 0.2413, 0.0159, 0.238], ["F", "4f", 0.2605, 0.0123, 0.5644], ["F", "4f", 0.2658, 0.0281, 0.8992]]}}, "structure": {"cell": {"a": 5.158, "b": 5.658, "c": 8.436, "beta": 99.61}, "sites": [["Au", "2a", 0.2521, 0, 0.4056], ["Br", "2a", 0.0317, 0.9854, 0.8312], ["F", "2a", 0.1743, 0.8181, 0.2033], ["F", "2a", 0.1994, 0.7143, 0.871], ["F", "2a", 0.2069, 0.7257, 0.5302], ["F", "2a", 0.3013, 0.2798, 0.2745], ["F", "2a", 0.3076, 0.1446, 0.9267], ["F", "2a", 0.3293, 0.1866, 0.596]], "relaxed_in": "r²SCAN+rVV10", "starting_structure": "a calculated one from the Materials Project"}, "ground_state": {"method": "r²SCAN+rVV10", "program": "dft", "energy_above_hull_meV_per_atom": 0, "magnetic_order": "none"}, "notes_on_the_results": {"notes": ["The shifts of the crystal's sites run from the reference to the crystal, and are measured from the mean of the F atoms. The largest shift in any direction is 0.59 Å, of F.", "No switching field is given, since the polarisation, as interpolated over 4 even steps, grows only slowly along part of the path, or falls there.", "The path has a gap at every point that was calculated.", "Another reference, in space group Pmmn, lies 317 meV per atom above the crystal. Its unrelaxed path's barrier is 317 meV per atom. By that route the polarisation would be 38.8 μC/cm² along +b, since other atoms end in other places, and so more or less charge is carried across the crystal.", "The search went on to far references, which take a large shear, or a shift of over 1.2 Å for some atom or 0.56 Å as a root mean square. Their paths' values are printed only for comparison, since a real crystal may well not switch by so long a route.", "A far one, in space group C222_1, lies 70.2 meV per atom above the crystal. Its unrelaxed path's barrier is 91.4 meV per atom, and it carries 1.4 μC/cm².", "A far one, in space group Pmmn, lies 42.8 meV per atom above the crystal. Its unrelaxed path's barrier is 127 meV per atom, and it carries 1.4 μC/cm²."]}, "run_times": {"this_property": ["r²SCAN+rVV10 relaxation, 13 runs (16 atoms): from 8 s (32 k-points, 2 steps) to 37 s (40 k-points, 26 steps) on 16 vCPUs (AMD EPYC), summing to 3.7 min.", "r²SCAN+rVV10 relaxation, unconverged (16 atoms, 40 k-points, 30 steps): 55 s on 16 vCPUs (AMD EPYC).", "r²SCAN+rVV10 single point with band energies, 6 runs (16 atoms): from 8 s (96 k-points, bands at 15 k-points) to 14 s (96 k-points, bands at 170 k-points) on 16 vCPUs (AMD EPYC), summing to 66 s.", "r²SCAN+rVV10 single point with band energies, 4 runs (16 atoms): from 13 s (40 k-points, bands at 5 k-points) to 19 s (36 k-points, bands at 17 k-points) on 4 vCPUs (AMD EPYC), summing to 62 s.", "r²SCAN+rVV10 single point with Berry-phase polarisation, 38 runs (16 atoms): from 8 s (196 k-points) to 25 s (192 k-points) on 16 vCPUs (AMD EPYC), summing to 9.2 min.", "The learned potential PET-OMat, screening of polarisation-switching paths (16 atoms, 6 paths): 51 s on 4 vCPUs (AMD EPYC).", "Together these used 4.1 vCPU-hours."]}}